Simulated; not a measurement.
{"formula": "HfO2", "space_group": "Pca2_1", "property": "point defect", "of": {"defect": "Ag on Hf's site"}, "method": {"name": "r²SCAN supercell at one k-point, searched from several starting structures in PBEsol, relaxed in VASP, given its energies by single points in our DFT code, corrected for its size, and set against HSE06's band edges, with VASP's changes of energy in a larger supercell of 192 atoms", "program": "VASP 6.6.1 for the supercells' structures, with our DFT code for their energies, our DFT code for the band edges and the permittivity, and pydefect 0.10.1 for the correction", "known_error": "Twenty-nine levels of Ti to Cu, nearly all in tetrahedral semiconductors, were 0.2 eV from measured ones on average, but both in gaps of over 3.5 eV were 0.8 too high; formation energies were 0.5 eV off for Schottky and Frenkel pairs, nearly all in halides, and a like calculation of neutral oxygen vacancies was 0.8 eV off; those tests had no larger supercell and no 4d or 5d guest. All those tests but the oxygen vacancies' had VASP's energies for the supercells, and not our DFT code's. The cells weren't relaxed again in our DFT code, which would usually change the energies only slightly. A capture's relaxation and emission peak are more sensitive to that."}, "notes": ["Charges from +1 to −3 were calculated, in a supercell of 96 atoms whose images lie 10.5 Å apart. There, at one mean-value k-point, away from Γ, VASP relaxed 52 defect structures with PBEsol, and then, with r²SCAN, the best at each charge that the defect held. A relaxation stops, often at its first step in the second functional, once it is predicted to gain under 4 meV more in the first or 8 meV in the second, and that gain is counted. One that runs out of steps may have up to 50 meV left. The size correction (after Kumagai and Oba) uses a static permittivity of 19 to 24 by axis.", "The remaining notes are on the crystal's structure and ground state.", "The gap in r²SCAN is typically 20 to 30% too narrow, by our tests."], "caution": "Some of these results are doubtful; see the notes after them.", "values": {"host_band_gap_eV": 6.08, "stable_charges": null, "transition_levels": [{"charges": "+1/0", "above_valence_band_eV": null, "below_conduction_band_eV": null}, {"charges": "0/-1", "above_valence_band_eV": null, "below_conduction_band_eV": null}, {"charges": "-1/-2", "above_valence_band_eV": null, "below_conduction_band_eV": null}, {"charges": "-2/-3", "above_valence_band_eV": 3.05, "below_conduction_band_eV": 3.03}], "formation_energy_with_fermi_level_at_valence_band_top_eV": {"+1": 3.11, "0": null, "-1": 5.21, "-2": 7.27, "-3": 10.32}, "formation_energy_with_fermi_level_in_mid_gap_eV": 1.18, "growth_for_these_energies": {"favours_the_defect": "most", "chemical_potentials_from_elements_at_0_K_eV": {"Ag": 0.0, "Hf": -9.14}, "in_equilibrium_with": ["elemental Ag", "O₂ gas at 1000 K and 1 bar"]}, "unpaired_electrons": {"+1": 0, "0": null, "-1": null, "-2": 1, "-3": 0}, "capture_of_a_carrier": {"charge_before": -3, "captures": "hole", "zero_phonon_line_eV": 3.05, "relaxation_energy_eV": 0.95, "mean_phonon_energy_meV": 58, "huang_rhys_factor": null, "classical_barrier_to_nonradiative_capture_eV": null, "emission_peak_if_radiative_eV": 2.1, "emission_width_at_300_K_eV": 0.61}}, "structure": {"cell": {"a": 5.247, "b": 5.031, "c": 5.06}, "sites": [["Hf", "4a", 0.0325, 0.233, 0], ["O", "4a", 0.133, 0.43, 0.3602], ["O", "4a", 0.2321, 0.9611, 0.7499]], "relaxed_in": "r²SCAN", "starting_structure": "a calculated one from the Materials Project"}, "ground_state": {"method": "r²SCAN", "program": "our DFT code", "energy_above_hull_meV_per_atom": 20, "magnetic_order": "none"}, "notes_on_the_results": {"notes": ["Aligned by the mean electrostatic potential, HSE06's valence-band top lies 0.71 eV below r²SCAN's, and its conduction-band bottom 0.47 eV above r²SCAN's, whose gap is 4.90 eV with the supercell's settings. These values leave out spin–orbit coupling, which narrows the ground state's gap by 0.05 eV. Unless it is said below, a deep level stays put while those edges move, so its depth changes by that edge's shift.", "The formation energies and levels are from single points in our DFT code with r²SCAN, at the same k-point, on the structures that VASP relaxed: the perfect cell's and the defect's at charges of +1, 0, −1, −2 and −3. The elements' energies are our DFT code's too, as the chemical potentials are. The structures, the spins, the orbitals that decide which states count, the changes in the larger supercell and the relaxation that follows a capture are VASP's. So are r²SCAN's own gap and band edges above, and the energy by which the perfect crystal traps a carrier, which therefore compares only roughly with the energies here.", "With r²SCAN, VASP also relaxed the states that are stable or nearly so in a larger supercell, of 192 atoms whose images lie 14.3 Å apart, and corrected them likewise. That changed their energies by +0.03 eV at +1, 0.00 eV at 0, −0.01 eV at −1, −0.04 eV at −2 and −0.03 eV at −3. The results include those changes, while the structures, the relaxation that follows a capture and any other state's energy are the first cell's.", "At a charge of −3, it has 7 O at 2.19 to 2.55 Å, where Hf had 7 O at 2.03 to 2.24 Å. At a charge of −2, with one unpaired electron and 49% of the atoms' spin on one Ag, it has 6 O at 2.10 to 2.54 Å, where Hf had 7 O at 2.03 to 2.24 Å (of which 1 O is now 2.64 Å away). At a charge of −1, it has 5 O at 2.01 to 2.43 Å, where Hf had 7 O at 2.03 to 2.24 Å (of which 2 O are now 2.60 to 2.72 Å away). At a charge of 0, with one unpaired electron and 62% of the atoms' spin on one O and one Ag, it has 5 O at 2.03 to 2.24 Å, where Hf had 7 O at 2.03 to 2.24 Å (of which 2 O are now 2.49 to 2.69 Å away). At a charge of +1, it has 6 O at 2.04 to 2.29 Å, where Hf had 7 O at 2.03 to 2.24 Å (of which 1 O is now 2.73 Å away), and lies 0.3 Å off the site.", "At a charge of −3 the defect can capture a hole from the valence-band top, which frees 3.05 eV. The atoms then move, by 2.4 amu^½ Å in mass-weighted distance, and give 0.95 eV to phonons, so the emission peaks at 2.10 eV. Of that relaxation, 0.32 eV is the correction for the cell's size, mostly for the ions' polarisation beyond it. The motion and its forces are only those within the cell. By the forces that set off that motion, the phonons' mean energy is 58 meV. That makes the band 0.55 eV wide at half its height in the cold, and 0.61 eV at 300 K. The classical barrier to capture and the Huang–Rhys factor are too sensitive to the small forces that were left on the initial structure to be given. Any error in HSE06's gap passes into these energies. Stiff modes rule the phonons' mean energy, so a Huang–Rhys factor made from it would be a lower bound. This isn't the light of a transition within Ag's own d or f shells, which wasn't calculated. The hole is taken from its band's edge, though by this method it first traps itself in this crystal, by 0.57 eV, which would lower the zero-phonon line by as much. In our tests in GaN, this method's emission peaks were 0.15 to 0.9 eV too low.", "At a charge of +1 at least one starting structure didn't settle, or rearranged the whole cell, and is left out. Where Ag has a partly filled d or f shell, its levels are less sure, since r²SCAN misplaces such a shell. The spin isn't settled, since in the first supercell, with two unpaired electrons the charge of −1 lies only about 0.15 eV higher than with none.", "O₂ is taken as no richer than at 1000 K and 1 bar, and all else is at 0 K. With the Fermi level near enough to the conduction-band bottom its energy is below zero, so it would form until it had pushed the Fermi level back.", "By this method, the last hole at a charge of +1 is bound hardly more deeply, if at all, than one that traps itself in the perfect crystal, which gains 0.57 eV with its self-interaction avoided. So it may belong or pass to the host, and that charge may not be stable. Each charge's spin was chosen at a k-point that splits degenerate levels, and in PBEsol unless another came close there, so a higher one may be the true one. Only the nearest neighbours are listed, so longer bonds may be left out. HSE06 often makes so wide a gap too narrow, by a few tenths of an eV or, in the widest, by over 2 eV, so levels may lie further from one edge or both than is given, and one just inside the true gap may be missed. The edges' error also passes into the formation energies of charged states, and of those with a shallow or localised carrier.", "The functionals r²SCAN and HSE06 agree that this defect can turn positive (a donor level) or negative (an acceptor level), and that it is stable at a charge of +1, 0, −1, −2 and −3. A level counts here however deep it is, and needn't dope the crystal. Of the levels that can be compared, (+1/0) differs most: r²SCAN and HSE06 put it 12% and 5% of the way up their gaps, and differ by 7% of the gap. These results aren't independent: the hybrid starts from r²SCAN's structures and spins and tries no other charge, and r²SCAN takes HSE06's band edges. The defect wasn't calculated in DD-RSH-CAM. The programs differ too, since r²SCAN's energies are our DFT code's and a hybrid's are VASP's, which can account for part of any disagreement. In r²SCAN, the two programs put this defect's levels up to 0.07 eV apart, or 1.2% of the gap.", "At some charges this defect may be lower with a carrier that traps itself beside it, since such a trap wasn't sought at every charge. So the values that this is likeliest to change aren't given, and the others are for the structures that were found.", "The remaining notes are on the crystal's structure and ground state.", "The crystal lies 20 meV per atom above another structure of this formula, a measured one (COD 1528988) in space group P2_1/c."]}, "run_times": {"this_property": ["Our DFT code, r²SCAN single point, 7 runs: from 13 s (12 atoms, 96 k-points) to 2.3 min (96 atoms, 1 k-point, charged cell) on 4 vCPUs, summing to 9.0 min.", "Our DFT code, HSE06 single point with band energies (12 atoms, 36 k-points, bands at 10 k-points): 60 s on 16 vCPUs (AMD EPYC).", "Our DFT code, r²SCAN single point with band energies (12 atoms, 128 k-points, bands at 4 k-points): 17 s on 4 vCPUs (AMD EPYC).", "Our DFT code, r²SCAN DFPT Γ-point phonons, permittivity and Born charges with their ground state (12 atoms, 96 k-points, further k-points of its own for the field's response): 32 s on 16 vCPUs (AMD EPYC).", "pydefect, finite-size charge corrections, 61 runs: 2 to 3 s each on 4 vCPUs, summing to 2.2 min.", "Its runs, timed or not, include those on the perfect crystal, and any on an element, but not those behind its hull of competing phases."]}}